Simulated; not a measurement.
{"formula": "C8H6ClI", "space_group": "P1", "property": "band gap", "method": {"name": "HSE06, without phonons or spin–orbit coupling, but for the values that name the coupling", "program": "dft", "known_error": ""}, "notes": ["HSE06's band edges were sought on its k-mesh, at points where the ground state's bands lie at or near their edges, and where its own levels pointed to a narrower gap. So a place that symmetry doesn't fix is usually taken from those bands, and is only rough.", "The change that spin–orbit coupling makes to the gap is from HSE06 made self-consistent with it.", "Coordinates of k are in the reciprocal axes of the conventional cell."], "structure": {"cell": {"a": 7.179, "b": 7.216, "c": 15.743, "alpha": 91.79, "beta": 92.43, "gamma": 100.28}, "sites": [["C", "1a", 0, 0, 0], ["C", "1a", 0.0038, 0.3545, 0.1029], ["C", "1a", 0.0037, 0.9284, 0.6407], ["C", "1a", 0.0298, 0.9809, 0.4669], ["C", "1a", 0.1681, 0.9, 0.6011], ["C", "1a", 0.1776, 0.9261, 0.5135], ["C", "1a", 0.3307, 0.8497, 0.648], ["C", "1a", 0.3573, 0.8669, 0.7326], ["C", "1a", 0.3683, 0.3736, 0.5747], ["C", "1a", 0.3758, 0.9554, 0.2285], ["C", "1a", 0.3949, 0.9734, 0.1415], ["C", "1a", 0.3928, 0.4569, 0.4965], ["C", "1a", 0.4062, 0.794, 0.2684], ["C", "1a", 0.4467, 0.8274, 0.0941], ["C", "1a", 0.4569, 0.6484, 0.2202], ["C", "1a", 0.477, 0.6618, 0.1324], ["C", "1a", 0.4993, 0.4771, -0.0003], ["C", "1a", 0.523, 0.5012, 0.0841], ["C", "1a", 0.5255, 0.371, 0.6283], ["C", "1a", 0.5714, 0.5377, 0.4715], ["C", "1a", 0.7081, 0.4502, 0.605], ["C", "1a", 0.7276, 0.5335, 0.526], ["C", "1a", 0.8375, 0.3154, 0.2596], ["C", "1a", 0.842, 0.1578, 0.2074], ["C", "1a", 0.8548, 0.9822, 0.5949], ["C", "1a", 0.8786, 0.4441, 0.6579], ["C", "1a", 0.8803, 0.369, 0.7342], ["C", "1a", 0.8688, 1.0068, 0.508], ["C", "1a", 0.9184, 0.4915, 0.2325], ["C", "1a", 0.925, 0.174, 0.1283], ["C", "1a", 0.93, 0.0028, 0.0771], ["C", "1a", 1.0017, 0.5128, 0.1545], ["H", "1a", 0.0568, 0.1241, 0.9661], ["H", "1a", 0.066, 0.6512, 0.1349], ["H", "1a", 0.0699, 0.3732, 0.0424], ["H", "1a", 0.0402, 1.0049, 0.3996], ["H", "1a", 0.2609, 0.9181, 0.7748], ["H", "1a", 0.2281, 0.31, 0.5928], ["H", "1a", 0.3042, 0.9063, 0.4819], ["H", "1a", 0.3713, 0.1007, 0.1115], ["H", "1a", 0.3887, 0.7821, 0.3361], ["H", "1a", 0.4358, 0.8, 0.6097], ["H", "1a", 0.4662, 0.8446, 0.0268], ["H", "1a", 0.4456, 0.5743, 0.9581], ["H", "1a", 0.4784, 0.5206, 0.2507], ["H", "1a", 0.5042, 0.3047, 0.6889], ["H", "1a", 0.5751, 0.395, 0.1213], ["H", "1a", 0.5892, 0.6018, 0.4104], ["H", "1a", 0.7555, 0.309, 0.7669], ["H", "1a", 0.7279, 1.0029, 0.6258], ["H", "1a", 0.774, 0.3015, 0.3207], ["H", "1a", 0.7815, 0.0193, 0.2285], ["H", "1a", 0.8677, 0.5945, 0.5064], ["H", "1a", 0.8729, 0.8713, 0.1061], ["H", "1a", 1.0116, 0.503, 0.6304], ["H", "1a", 0.9893, 0.9046, 0.7079], ["I", "1a", 0.023, 0.7532, 0.9318], ["I", "1a", 0.1295, 0.3399, 0.8016], ["I", "1a", 0.5616, 0.2421, 0.9335], ["I", "1a", 0.5939, 0.8013, 0.7986], ["Cl", "1a", 0.1958, 0.4611, 0.4291], ["Cl", "1a", 0.318, 0.1404, 0.289], ["Cl", "1a", 0.678, 0.0634, 0.4492], ["Cl", "1a", 0.9175, 0.6895, 0.298]], "relaxed_in": "r²SCAN+rVV10", "starting_structure": "a measured one from the Crystallography Open Database"}, "values": {"band_gap_eV": 3.59, "gap_type": "indirect, but nearly direct", "valence_top_at": "zone-boundary point k = (0.5, −0.5, 0)", "conduction_bottom_at": "near k = (−0.41, 0.39, 0.39)", "least_direct_gap_eV": 3.61, "least_direct_gap_at": "near k = (−0.46, 0.44, 0.11)", "band_gap_with_spin_orbit_eV": 3.58, "least_direct_gap_with_spin_orbit_eV": 3.59}, "ground_state": {"method": "r²SCAN+rVV10", "program": "dft", "energy_above_hull_meV_per_atom": 210, "band_gap_eV": 2.89, "band_gap_with_spin_orbit_eV": 2.87, "magnetic_order": "none"}, "notes_on_the_results": {"notes": ["At their nearest, the two edges' k-points lie 0.19 Å⁻¹ apart.", "The remaining notes are on the crystal's structure and ground state.", "Its volume ends 8% smaller than in the measured structure from which it began. The calculation leaves out thermal and zero-point expansion."]}, "run_times": {"this_property": ["HSE06 single point with band energies, 2 runs (64 atoms): 58 s (9 k-points, bands at 3 k-points) and 2.1 min (12 k-points, bands at 8 k-points) on 32 vCPUs (Intel Xeon).", "HSE06+SOC single point with band energies (64 atoms, 9 k-points, bands at 3 k-points): 12 min on 32 vCPUs (Intel Xeon).", "Together these used 8.1 vCPU-hours."]}}